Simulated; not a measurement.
{"formula": "Mg8Ag2Au", "space_group": "C2/m", "property": "Mössbauer parameters", "of": {"nucleus": "197Au"}, "method": {"name": "r²SCAN", "program": "dft", "known_error": "Those of linear gold(I) were 11 to 38% too small, and those of square-planar gold(III) up to 1.9 mm/s off, most of all where the measured one is near zero."}, "notes": ["Spin–orbit coupling is left out, which can move the gradients at and beside Au. In our tests it moved some heavy elements' by next to nothing, and Bi's in Bi₂Se₃ by over half.", "The line was fitted to shifts from −1.47 to +2.45 mm/s, so one outside that range may be further off."], "structure": {"cell": {"a": 15.354, "b": 4.683, "c": 6.669, "beta": 113.41}, "sites": [["Mg", "4i", 0.1097, 0, 0.4343], ["Mg", "4i", 0.1637, 0, 0.9266], ["Mg", "4i", 0.3165, 0, 0.7522], ["Mg", "4i", 0.4807, 0, 0.2323], ["Ag", "4i", 0.3185, 0, 0.329], ["Au", "2a", 0, 0, 0]], "relaxed_in": "r²SCAN", "starting_structure": "a calculated one from the Alexandria database"}, "values": {"sites": {"Au": {"isomer_shift_mm_per_s": null, "quadrupole_splitting_mm_per_s": 1.17, "Vzz_1e21_V_per_m2": 10.0, "asymmetry": 0.8, "Vzz_axis": "at 51° to its shortest bond (to Mg)"}}}, "ground_state": {"method": "r²SCAN", "program": "dft", "energy_above_hull_meV_per_atom": 36, "magnetic_order": "none"}, "notes_on_the_results": {"notes": ["The parameters are for atoms at rest. Velocities are for the γ ray of 77.3 keV. The splitting has the sign of eQVzz, for the ground level's tabulated quadrupole moment Q of +547 mb (Stone, IAEA, INDC(NDS)-0833, 2021).", "At Au the isomer shift comes out as +5.12 mm/s.", "At Au, a coarser mesh of k-points changes the quadrupole splitting by 0.09 mm/s.", "By Löwdin's projections in the DFT code, Au's d orbitals hold 9.83 electrons, and dxy + dx²−y² − (dxz + dyz)/2 − dz² is −0.01, with z along the axis of Vzz. These counts move charge from anions to cations, so they compare only between sites with like neighbours, and to about 0.03 electron. A positive imbalance makes Vzz more positive, but uneven p orbitals, which aren't counted, often outweigh it.", "The isomer shift is against a source in Pt, from the density at the nucleus by a straight line that is fitted to the measured shifts of 12 sites. It misses those by nearly a fifth of their range, so the shift isn't given as a value."]}, "run_times": {"this_property": ["r²SCAN single point with electric field gradients (11 atoms, 960 k-points): 1.8 min on 4 vCPUs (Intel Xeon).", "r²SCAN single point with electric field gradients on a coarser k-mesh as a check (11 atoms, 432 k-points): 55 s on 4 vCPUs (Intel Xeon).", "r²SCAN single point (11 atoms, 432 k-points): 16 s on 16 vCPUs (AMD EPYC).", "Together these used 15 vCPU-minutes."]}}